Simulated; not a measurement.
{"series": "On β-ZrF₄(100), TiCl₄ hands one Cl after another to one Zr atom", "what_changes": "the number that the atom has already", "about": "These values are gathered from the members' own records, and the series may have further members that aren't given here. A pair of members is compared in the methods that have both. The methods disagree on it if two put it in opposite orders, each by more than any stated margin, and it's otherwise too close to tell if one is within that margin. Signs are counted likewise. A percentage is null where the mean size is within the margin. Agreement between methods doesn't show that they're right.", "quantities": [{"quantity": "the barrier from the lowest earlier minimum on the surface to the saddle, in eV", "methods_and_checks": ["A model of a step in thermal atomic layer etching. Materials and reagents are varied systematically, so this pair needn't be a known or workable etch. A star marks what is bound to the surface. Each gas is the one written molecule, though some would condense or form dimers, as those of Al and Ga do strongly. Plane-wave PAW DFT on slabs in the DFT code, with no zero-point terms. A learned potential proposed the structures, r²SCAN+rVV10 converged them, and any other method is a single point on those. This sort missed our check against the temperatures at which chlorosilanes begin to exchange Cl for F on fluoride powders, which tests only an order. Over 14 cases, the path's highest point over the free reagent in r²SCAN+rVV10 put 16 of 22 like pairs (73%) in the measured order, where the mark was 75% and chance gives 50%. No other reagent or sort of surface was tested. Si(CH₃)₄, which doesn't react, lay above SiCl₄ on 5 of the 5 fluorides that have both values, where the mark was 5 of 6. No single step's measured barrier was found. RPBE has no dispersion term, so can put a state that dispersion binds, as it does a large adsorbed molecule, far too high. The methods' agreement is therefore also counted without it. A search with twice the effort and another seed led DFT to a highest saddle or a product over 0.1 eV lower in 8 of 28 repeated cases (by up to 1.19 eV), and to another sort of outcome in 3. On bare oxides alone, it found a lower one in 4 of 7. "], "members": [{"member": "0", "note": "F* + TiCl₄ → Cl* + TiFCl₃. Ti goes to a terminal F of the same Zr atom. The Ti–F bond is already made at the path's start, and its forming may have a barrier. In r²SCAN+rVV10 this path's own products lie 0.6 eV above the saddle. Its own record lists a doubt. Its saddle is very loose, or another motion's.", "r²SCAN+rVV10": 0.45, "HSE06-D3(BJ)": 0.43, "rev-vdW-DF2": 0.37, "RPBE": 0.28, "ωB97M-V": 0.43}, {"member": "1", "note": "F* + TiCl₄ → Cl* + TiFCl₃. Ti goes to a terminal F that isn't bonded to that Zr atom. The Ti–F bond is already made at the path's start, and its forming may have a barrier. In r²SCAN+rVV10 this path's own products lie 0.8 eV above the saddle. Its own record lists a doubt. It counts from the gas bound at another site. Its saddle is very loose, or another motion's. ", "r²SCAN+rVV10": 0.41, "HSE06-D3(BJ)": 0.43, "rev-vdW-DF2": 0.37, "RPBE": 0.4, "ωB97M-V": 0.34}, {"member": "2", "note": "F* + TiCl₄ → Cl* + TiFCl₃. Ti goes to a terminal F that isn't bonded to that Zr atom. The Ti–F bond is already made at the path's start, and its forming may have a barrier. In r²SCAN+rVV10 this path's own products lie 0.7 eV above the saddle. Other bonds have also changed by the path's end. The forms with several ligands are from one search alone. Its starting surface lies 0.1 eV above its lowest form. Its starting surface may be metastable. Its own record lists a doubt. It counts from the gas bound at another site. Its saddle is very loose, or another motion's.", "HSE06-D3(BJ)": 0.39, "rev-vdW-DF2": 0.39, "RPBE": 0.61, "ωB97M-V": 0.3}]}, {"quantity": "the saddle's energy from the gas, in eV", "methods_and_checks": ["A model of a step in thermal atomic layer etching. Materials and reagents are varied systematically, so this pair needn't be a known or workable etch. A star marks what is bound to the surface. Each gas is the one written molecule, though some would condense or form dimers, as those of Al and Ga do strongly. Plane-wave PAW DFT on slabs in the DFT code, with no zero-point terms. A learned potential proposed the structures, r²SCAN+rVV10 converged them, and any other method is a single point on those. This sort missed our check against the temperatures at which chlorosilanes begin to exchange Cl for F on fluoride powders, which tests only an order. Over 14 cases, the path's highest point over the free reagent in r²SCAN+rVV10 put 16 of 22 like pairs (73%) in the measured order, where the mark was 75% and chance gives 50%. No other reagent or sort of surface was tested. Si(CH₃)₄, which doesn't react, lay above SiCl₄ on 5 of the 5 fluorides that have both values, where the mark was 5 of 6. No single step's measured barrier was found. RPBE has no dispersion term, so can put a state that dispersion binds, as it does a large adsorbed molecule, far too high. The methods' agreement is therefore also counted without it. A search with twice the effort and another seed led DFT to a highest saddle or a product over 0.1 eV lower in 8 of 28 repeated cases (by up to 1.19 eV), and to another sort of outcome in 3. On bare oxides alone, it found a lower one in 4 of 7. "], "members": [{"member": "0", "note": "F* + TiCl₄ → Cl* + TiFCl₃. Ti goes to a terminal F of the same Zr atom. The Ti–F bond is already made at the path's start, and its forming may have a barrier. In r²SCAN+rVV10 this path's own products lie 0.6 eV above the saddle. Its own record lists a doubt. Its saddle is very loose, or another motion's.", "r²SCAN+rVV10": -0.52, "HSE06-D3(BJ)": -0.49, "rev-vdW-DF2": -0.17, "RPBE": 1.04, "ωB97M-V": -0.51}, {"member": "1", "note": "F* + TiCl₄ → Cl* + TiFCl₃. Ti goes to a terminal F that isn't bonded to that Zr atom. The Ti–F bond is already made at the path's start, and its forming may have a barrier. In r²SCAN+rVV10 this path's own products lie 0.8 eV above the saddle. Its own record lists a doubt. Its saddle is very loose, or another motion's. ", "r²SCAN+rVV10": -0.56, "HSE06-D3(BJ)": -0.49, "rev-vdW-DF2": -0.17, "RPBE": 1.18, "ωB97M-V": -0.59}, {"member": "2", "note": "F* + TiCl₄ → Cl* + TiFCl₃. Ti goes to a terminal F that isn't bonded to that Zr atom. The Ti–F bond is already made at the path's start, and its forming may have a barrier. In r²SCAN+rVV10 this path's own products lie 0.7 eV above the saddle. Other bonds have also changed by the path's end. The forms with several ligands are from one search alone. Its starting surface lies 0.1 eV above its lowest form. Its starting surface may be metastable. Its own record lists a doubt. Its saddle is very loose, or another motion's.", "r²SCAN+rVV10": -0.49, "HSE06-D3(BJ)": -0.38, "rev-vdW-DF2": -0.1, "RPBE": 1.4, "ωB97M-V": -0.54}], "agreement": {"margin": 0.03, "all methods but RPBE": {"on_each_member's_sign": {"agree": 3, "disagree": 0}, "on_each_pair's_order": {"agree": 1, "disagree": 0, "too_close_to_tell": 2}}, "all methods": {"on_each_member's_sign": {"agree": 0, "disagree": 3}, "on_each_pair's_order": {"agree": 1, "disagree": 1, "too_close_to_tell": 1}}, "HSE06-D3(BJ) against r²SCAN+rVV10": {"on_each_member's_sign": {"agree": 3, "disagree": 0}, "on_each_pair's_order": {"agree": 1, "disagree": 0, "too_close_to_tell": 2}, "mean_difference": 0.07, "mean_absolute_difference_as_percent_of_the_mean_size": 13.4, "mean_absolute_difference_in_changes_between_members_as_percent_of_their_mean_size": 114.3}, "rev-vdW-DF2 against r²SCAN+rVV10": {"on_each_member's_sign": {"agree": 3, "disagree": 0}, "on_each_pair's_order": {"agree": 1, "disagree": 0, "too_close_to_tell": 2}, "mean_difference": 0.377, "mean_absolute_difference_as_percent_of_the_mean_size": 72.0, "mean_absolute_difference_in_changes_between_members_as_percent_of_their_mean_size": 57.1}, "ωB97M-V against r²SCAN+rVV10": {"on_each_member's_sign": {"agree": 3, "disagree": 0}, "on_each_pair's_order": {"agree": 2, "disagree": 0, "too_close_to_tell": 1}, "mean_difference": -0.0233, "mean_absolute_difference_as_percent_of_the_mean_size": 5.7, "mean_absolute_difference_in_changes_between_members_as_percent_of_their_mean_size": 85.7}, "RPBE against r²SCAN+rVV10": {"on_each_member's_sign": {"agree": 0, "disagree": 3}, "on_each_pair's_order": {"agree": 1, "disagree": 1, "too_close_to_tell": 1}, "mean_difference": 1.73, "mean_absolute_difference_as_percent_of_the_mean_size": 330.6, "mean_absolute_difference_in_changes_between_members_as_percent_of_their_mean_size": 471.4}}}, {"quantity": "the adsorption energy, in eV", "methods_and_checks": ["A model of a step in thermal atomic layer etching. Materials and reagents are varied systematically, so this pair needn't be a known or workable etch. A star marks what is bound to the surface. Each gas is the one written molecule, though some would condense or form dimers, as those of Al and Ga do strongly. Plane-wave PAW DFT on slabs in the DFT code, with no zero-point terms. A learned potential proposed the structures, r²SCAN+rVV10 converged them, and any other method is a single point on those. This sort missed our check against the temperatures at which chlorosilanes begin to exchange Cl for F on fluoride powders, which tests only an order. Over 14 cases, the path's highest point over the free reagent in r²SCAN+rVV10 put 16 of 22 like pairs (73%) in the measured order, where the mark was 75% and chance gives 50%. No other reagent or sort of surface was tested. Si(CH₃)₄, which doesn't react, lay above SiCl₄ on 5 of the 5 fluorides that have both values, where the mark was 5 of 6. No single step's measured barrier was found. RPBE has no dispersion term, so can put a state that dispersion binds, as it does a large adsorbed molecule, far too high. The methods' agreement is therefore also counted without it. A search with twice the effort and another seed led DFT to a highest saddle or a product over 0.1 eV lower in 8 of 28 repeated cases (by up to 1.19 eV), and to another sort of outcome in 3. On bare oxides alone, it found a lower one in 4 of 7. "], "members": [{"member": "0", "note": "F* + TiCl₄ → Cl* + TiFCl₃. The gas is bound as an adduct, by its Ti to the surface's F. A ligand has all but passed to the surface. Its own record lists a doubt.", "r²SCAN+rVV10": -0.97, "HSE06-D3(BJ)": -0.92, "rev-vdW-DF2": -0.54, "RPBE": 0.77, "ωB97M-V": -0.94}, {"member": "1", "note": "F* + TiCl₄ → Cl* + TiFCl₃. The gas is bound as an adduct, by its Ti to the surface's F. A ligand has all but passed to the surface. Its own record lists a doubt.", "r²SCAN+rVV10": -0.97, "HSE06-D3(BJ)": -0.92, "rev-vdW-DF2": -0.54, "RPBE": 0.77, "ωB97M-V": -0.94}, {"member": "2", "note": "F* + TiCl₄ → Cl* + TiFCl₃. The gas is bound as an adduct, by its Ti to the surface's F. The forms with several ligands are from one search alone. Its starting surface lies 0.1 eV above its lowest form. Its starting surface may be metastable. Its own record lists a doubt.", "HSE06-D3(BJ)": -0.77, "rev-vdW-DF2": -0.49, "RPBE": 0.8, "ωB97M-V": -0.83}]}, {"quantity": "the reaction energy, in eV", "methods_and_checks": ["A model of a step in thermal atomic layer etching. Materials and reagents are varied systematically, so this pair needn't be a known or workable etch. A star marks what is bound to the surface. Each gas is the one written molecule, though some would condense or form dimers, as those of Al and Ga do strongly. Plane-wave PAW DFT on slabs in the DFT code, with no zero-point terms. A learned potential proposed the structures, r²SCAN+rVV10 converged them, and any other method is a single point on those. This sort missed our check against the temperatures at which chlorosilanes begin to exchange Cl for F on fluoride powders, which tests only an order. Over 14 cases, the path's highest point over the free reagent in r²SCAN+rVV10 put 16 of 22 like pairs (73%) in the measured order, where the mark was 75% and chance gives 50%. No other reagent or sort of surface was tested. Si(CH₃)₄, which doesn't react, lay above SiCl₄ on 5 of the 5 fluorides that have both values, where the mark was 5 of 6. No single step's measured barrier was found. RPBE has no dispersion term, so can put a state that dispersion binds, as it does a large adsorbed molecule, far too high. The methods' agreement is therefore also counted without it. A search with twice the effort and another seed led DFT to a highest saddle or a product over 0.1 eV lower in 8 of 28 repeated cases (by up to 1.19 eV), and to another sort of outcome in 3. On bare oxides alone, it found a lower one in 4 of 7. "], "members": [{"member": "0", "note": "F* + TiCl₄ → Cl* + TiFCl₃. Its own record lists a doubt.", "r²SCAN+rVV10": 0.04, "HSE06-D3(BJ)": 0.04, "rev-vdW-DF2": 0.07, "RPBE": 0.13, "ωB97M-V": 0.03}, {"member": "1", "note": "F* + TiCl₄ → Cl* + TiFCl₃. The surface after is in the lowest form that was found with the ligand on that atom, and not the path's own. Its own record lists a doubt.", "r²SCAN+rVV10": 0.13, "rev-vdW-DF2": 0.18, "HSE06-D3(BJ)": 0.11, "ωB97M-V": 0.08}, {"member": "2", "note": "F* + TiCl₄ → Cl* + TiFCl₃. Its starting surface may be metastable. The surfaces before and after are each in the lowest form that was found with the ligand on that atom, and not the path's own. Its own record lists a doubt.", "r²SCAN+rVV10": 0.38, "rev-vdW-DF2": 0.38, "RPBE": 0.54, "HSE06-D3(BJ)": 0.34, "ωB97M-V": 0.35}]}]}